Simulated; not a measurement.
{"formula": "Ca3NiMnO6", "space_group": "R-3c", "property": "electric field gradients and quadrupole couplings", "method": {"name": "r²SCAN+U (U = 2.4 eV on Ni and 1.7 eV on Mn)", "program": "our DFT code", "known_error": "In our tests on 74 crystals, none a known magnet or with a U, 83 quadrupole couplings lay typically 10% from the measured ones, but small ones can be far off, and in four salts with nearly degenerate d orbitals Fe's Mössbauer splittings were mostly 1.6 to 3 times too large."}, "notes": ["The gradients are for atoms at rest. Vzz is the tensor's principal value of largest size. A coupling is the size of eQVzz/h, for the isotope's tabulated quadrupole moment Q (Stone, IAEA, INDC(NDS)-0833, 2021).", "The gradient at Ni is less sure than the known error says. In our repeats of gradients over 0.3 × 10²¹ V/m² that passed our other checks, our DFT code's and VASP's sizes differed by over a quarter at 17 of 48 sites of Ni and 12 of 44 of Ir, against 4% of all others.", "The gradients are those of the magnetic state, whose order, uneven filling of the orbitals or slight distortion can give a site a gradient or an asymmetry that the structure's symmetry forbids. Where it makes a site's atoms differ, the largest is given. An NQR line leaves out the hyperfine field of that order, which would split it.", "The remaining notes are on the crystal's structure and ground state.", "In our tests on oxides, the gap in r²SCAN with a U missed measured ones by 0.5 eV on average, and was about as often too wide as too narrow.", "r²SCAN+U can choose the wrong magnetic order, or give one to a crystal that really has none."], "caution": "Some of these results are doubtful; see the notes after them.", "values": {"sites": {"Ca": {"Vzz_1e21_V_per_m2": -1.9, "asymmetry": 0.28, "isotope": "43Ca", "quadrupole_coupling_size_MHz": 1.88, "highest_NQR_line_MHz": 0.399}, "Ni": {"Vzz_1e21_V_per_m2": 4.64, "asymmetry": 0.0, "isotope": "61Ni", "quadrupole_coupling_size_MHz": 18.2, "highest_NQR_line_MHz": 9.09}, "Mn": {"Vzz_1e21_V_per_m2": -0.37, "asymmetry": 0.0, "Vzz_axis": "along c", "isotope": "55Mn", "quadrupole_coupling_size_MHz": 2.93, "highest_NQR_line_MHz": 0.878}, "O": {"Vzz_1e21_V_per_m2": -4.76, "asymmetry": 0.87, "isotope": "17O", "quadrupole_coupling_size_MHz": 2.94, "highest_NQR_line_MHz": 0.796}}}, "structure": {"cell": {"a": 9.104, "c": 10.543}, "sites": [["Ca", "18e", 0.3619, 0, 0.25], ["Ni", "6a", 0, 0, 0.25], ["Mn", "6b", 0, 0, 0], ["O", "36f", 0.0302, 0.1799, 0.3916]], "relaxed_in": "r²SCAN+U (U = 2.4 eV on Ni and 1.7 eV on Mn)", "starting_structure": "a calculated one from the Materials Project"}, "ground_state": {"method": "r²SCAN+U", "program": "our DFT code", "energy_above_hull_meV_per_atom": 2, "magnetic_order": "ferrimagnetic", "kind_of_order_is_decided_in_this_method": false}, "notes_on_the_results": {"notes": ["By Löwdin's projections, Mn's d orbitals hold 5.03 electrons, and dxy + dx²−y² − (dxz + dyz)/2 − dz² is +0.02, with z along the axis of Vzz. These counts move charge from anions to cations, so they compare only between sites with like neighbours, and to about 0.03 electron. A positive imbalance makes Vzz more positive, but uneven p orbitals, which aren't counted, often outweigh it.", "Where the asymmetry is near 1, Vzz's sign and axis say little.", "The remaining notes are on the crystal's structure and ground state.", "The magnetic order is undecided, since the lowest states are too close to rank with confidence.", "The gap depends on the order: in r²SCAN+U and on the same k-points, another state, with opposed spins and no net moment, has a gap that is 0.09 eV wider."]}, "run_times": {"this_property": ["Our DFT code, r²SCAN+U single point with electric field gradients (22 atoms, 160 k-points, spin-polarised): 26 s on 16 vCPUs (Intel Xeon).", "Our DFT code, r²SCAN+U single point (22 atoms, 160 k-points, spin-polarised): 28 s on 16 vCPUs (Intel Xeon).", "Together these used 14 vCPU-minutes."]}}